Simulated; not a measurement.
{"formula": "ZnAl2Te4", "space_group": "I-4", "property": "Pockels effect", "method": {"name": "r²SCAN perturbation theory for χ⁽²⁾, the Raman tensors and the Born charges, and r²SCAN+rVV10 finite displacements for the vibrations at Γ, in a clamped cell at 0 K and at low optical frequency", "program": "The DFT code, with our own scripts for combining those by Veithen, Gonze and Ghosez's formula", "known_error": "In our tests on ten bulk crystals with gaps over 1.5 eV in r²SCAN, a main entry was typically 16% from the measured one and 0.6 to 1.3 times it, but three or four times off against films of AlN and GaN, and other entries were rougher."}, "notes": ["r is in Voigt's notation, with x, y and z along a, b and c. Symmetry gives the entries that aren't listed, and all change sign in the inverted crystal.", "Each largest value is over all polarisations of the light and directions of the field. The field's sense, which isn't given, is the one that makes r positive, and its parts' signs follow that.", "A field E changes the refractive index n by −n³rE/2.", "The values leave out spin–orbit coupling.", "The remaining notes are on the crystal's structure and ground state.", "The gap in r²SCAN+rVV10 is typically 20 to 30% too narrow, by our tests.", "With spin–orbit coupling a gap in r²SCAN+rVV10 is usually too narrow, so it needn't be nearer the real one than the gap without."], "structure": {"cell": {"a": 6, "c": 11.829}, "sites": [["Zn", "2a", 0, 0, 0], ["Al", "2b", 0, 0, 0.5], ["Al", "2c", 0, 0.5, 0.25], ["Te", "8g", 0.2349, 0.2617, 0.6328]], "relaxed_in": "r²SCAN+rVV10", "starting_structure": "a calculated one from the Materials Project"}, "values": {"largest_r_pm_per_V": 3.64, "largest_n3r_pm_per_V": 73.1, "largest_n3r_over_the_permittivity_along_the_field_pm_per_V": 7.57, "of_the_largest_r": {"light_polarised": "at θ = 54° from z and φ = −42° from x", "field": "at θ = 57° from z and φ = −40° from x", "electrons_part_pm_per_V": 3.42, "ions_part_pm_per_V": 0.22, "clamped_permittivity_along_the_field": 9.66, "vibrations_that_give_most": [{"frequency_cm-1": 64, "part_pm_per_V": 0.35, "kinetic_energy": "78% on Te and 18% on Zn"}, {"frequency_cm-1": 101, "part_pm_per_V": 0.13, "kinetic_energy": "92% on Te"}, {"frequency_cm-1": 275, "part_pm_per_V": -0.11, "kinetic_energy": "84% on Al and 16% on Te"}]}, "r_pm_per_V": {"r41": -3.17, "r63": -3.05, "r51": 0.43, "r13": 0.34}, "electrons_parts_pm_per_V": {"r41": -2.94, "r63": -2.95, "r51": 0.36, "r13": 0.36}, "ions_parts_pm_per_V": {"r41": -0.23, "r63": -0.1, "r51": 0.06, "r13": -0.03}, "refractive_indices_for_light_polarised": {"across c": 2.716, "along c": 2.722}}, "ground_state": {"method": "r²SCAN+rVV10", "program": "dft", "energy_above_hull_meV_per_atom": 0, "magnetic_order": "none"}, "notes_on_the_results": {"notes": ["The electrons' response keeps r²SCAN's own gap, which is about 2.1 eV on its k-mesh, though a mesh can miss the band edges. The cell is clamped, as above its acoustic resonances, so the part that a piezoelectric strain adds is left out.", "The product n³r is largest for about the same light and field as r.", "The ratio of n³r to the clamped permittivity along the field is largest for about the same light and field as r."]}, "run_times": {"this_property": ["r²SCAN DFPT Raman tensors and χ⁽²⁾ with their ground state (7 atoms, 4×4×4 k-mesh, 6×6×6 k-mesh for the density and further k-points of its own for the field's response): 11 s on one H100 GPU.", "r²SCAN+rVV10 finite-difference Γ-point phonons with their ground state (7 atoms, 75 k-points): 41 s on 16 vCPUs (AMD EPYC).", "r²SCAN DFPT permittivity and Born charges with their ground state (7 atoms, 75 k-points, 7×7×7 k-mesh for the density and further k-points of its own for the field's response): 25 s on 16 vCPUs (AMD EPYC).", "Together these used 18 vCPU-minutes and 11 s of an H100."]}}